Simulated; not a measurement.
{"material": "amorphous SiO₂/largely crystalline HfO₂ with an oxide layer of 75% Tl and 25% Lu", "family": "dipole layers between amorphous silica and largely crystalline hafnia", "design": {"dopant": "Tl", "codopant": "Lu", "share": 25}, "added_cations_1e14_per_cm2": {"Lu": 1.81, "Tl": 5.44}, "method": "Learned potentials made this structure. NEP89 quenched the two films, and PET-MAD relaxed them, and then, with every mass set to 25 u, melted the middle of the stack at 5000 K, held it at 3200 K for 4.5 ps, cooled it to 1400 K in 9 ps and then to 100 K, and relaxed it. r²SCAN at 500 eV (PAW, Γ point, dipole correction) then relaxed it for up to 12 steps, towards 0.12 eV/Å. Atoms tagged 0 stayed where the potentials put them, and those tagged 2 moved as one body. The undoped stacks' and crystalline oxides' values were calculated beforehand in the DFT code, with the same PAW files. A threshold shift is the vacuum step of a blank, which is the same stack with a layer of HfO₂, less this stack's.", "check_against_measurements": "This method missed its check: for six elements, differences between mean shifts were 0.32 V off, where 0.25 was allowed and predicting no change gives 0.44. That supports a large change's direction, and not its size. The other quantities are unchecked. No measured shift was compared for Lu. No measured shift was compared for Tl.", "limits": "There is no silicon channel, gate metal or fixed charge, and the layer was put at the interface by hand. The potentials have no explicit long-range electrostatics. PET-MAD's energies favour large dipoles more than r²SCAN's do, so it probably exaggerates differences between layers. The slab's free faces can set its gap. The melt's height is fixed by an assumed volume for each oxide, which the added thickness mostly repeats.", "note": "This is one small glass. Its step scatters from glass to glass by 0.6 to 1.2 V, depending on the layer, so only the mean of many is a prediction. A state's shares are as the DFT code divides it among the atoms, and another division would give other shares.", "zero_of_the_shifts": "The blank only adds HfO₂ to HfO₂, which should shift nothing, yet its vacuum step lies 0.26 ± 0.05 V from that of the stack with no layer, for an unknown cause. So the zero of these shifts is unsure by about that much, and those from the blank were mostly more negative than the measured ones.", "threshold_shift_of_all_cells_V": {"mean": -0.872, "standard_error": 0.071, "cells": 125, "mean_from_the_stack_with_no_layer": -0.607}, "r2SCAN": {"vacuum_step_hafnia_less_silica_eV": -0.762, "slab_gap_eV": 3.43, "highest_filled_state_shares": {"Si": 0.0, "O": 0.93, "Hf": 0.04, "Tl": 0.02, "Lu": 0.0}, "lowest_empty_state_shares": {"Si": 0.01, "O": 0.29, "Hf": 0.05, "Tl": 0.65, "Lu": 0.0}, "threshold_shift_V": -0.711, "largest_force_left_eV_per_angstrom": 0.102, "dopants": {"Lu": {"effective_coordination_number": 5.25, "oxygen_bond_angstrom": 2.225, "share_of_its_oxygens_on_Si": 0.0, "share_of_its_oxygens_on_Hf": 1.0}, "Tl": {"effective_coordination_number": 3.2, "oxygen_bond_angstrom": 2.625, "share_of_its_oxygens_on_Si": 0.4, "share_of_its_oxygens_on_Hf": 0.6}}, "Si_O_Si_bridges": 48, "oxygens_on_one_Si": 1, "O_O_bonds": 0}, "structure_from_the_learned_potentials": {"cell_angstrom": [10.5, 10.5, 29.0], "elements": "Si Si O O O O O Si O O Si O O O Si O O O Si O O Si Si O O O O Si O O O O Si O Si O Si O Si O O O O O Si O Si Si Si O O Si Si O O O O O O Si O O O O O Si O Si Si O Si O O O O Hf O Hf Hf Hf O O O O O O Hf Hf Hf O O O Hf Hf Hf O O O O O Hf O O O O Hf Hf O O Hf O Hf O O O Hf Hf O O O Hf Hf O O Hf O Hf Hf O Hf O Hf O O O O O O O O O O O O Tl Tl Tl O O Tl O O O Lu Lu Tl Tl O", "tags": "00011101010000001100100100011011000111101101111110000000010110110001011022212212211211211212211211212222111122221212121212111122212211111111222211111111111111", "positions_angstrom": [[7.484, 8.54, 6.125], [7.099, 0.85, 6.114], [1.597, 6.34, 5.783], [4.79, 0.384, 11.445], [5.432, 4.343, 11.956], [6.592, 2.225, 11.563], [4.735, 9.194, 8.792], [1.783, 9.024, 11.516], [6.748, 2.186, 5.248], [9.221, 0.916, 11.056], [2.865, 2.581, 6.25], [6.34, 3.605, 7.358], [8.898, 7.745, 6.172], [1.711, 3.65, 5.814], [1.023, 4.974, 6.425], [5.766, 0.5, 7.014], [2.88, 5.167, 12.397], [8.091, 4.686, 11.92], [5.43, 6.338, 5.889], [4.28, 2.982, 5.61], [8.046, 3.121, 9.927], [6.027, 9.98, 8.264], [9.657, 0.68, 7.944], [10.276, 3.201, 11.288], [5.428, 6.012, 7.504], [2.886, 7.628, 7.74], [1.308, 4.886, 8.027], [3.857, 4.004, 11.777], [1.631, 6.268, 10.261], [9.919, 5.189, 6.233], [6.675, 0.189, 9.587], [0.208, 5.563, 12.388], [6.574, 5.019, 8.141], [10.076, 2.051, 8.738], [5.82, 3.424, 5.817], [2.654, 1.402, 10.202], [5.863, 1.231, 10.53], [3.462, 2.482, 12.43], [1.674, 6.141, 11.89], [6.456, 7.503, 5.459], [5.044, 2.122, 9.462], [9.786, 5.306, 9.944], [7.07, 8.876, 7.674], [1.931, 7.668, 12.427], [6.897, 3.863, 11.014], [6.387, 4.882, 9.742], [9.665, 4.706, 11.441], [3.297, 1.033, 11.65], [9.323, 9.836, 10.616], [3.097, 2.569, 7.85], [2.08, 8.963, 5.654], [1.762, 10.338, 6.484], [2.645, 7.499, 6.135], [8.332, 1.097, 7.134], [2.472, 10.2, 7.928], [7.482, 9.965, 5.314], [10.321, 6.966, 8.184], [2.661, 8.806, 10.181], [4.007, 6.961, 5.446], [0.566, 5.855, 9.113], [2.385, 10.352, 12.309], [2.395, 1.121, 5.73], [9.436, 9.949, 8.985], [3.376, 3.917, 10.21], [0.201, 0.15, 6.814], [9.241, 6.435, 7.062], [7.943, 5.784, 7.754], [9.401, 2.308, 10.223], [3.154, 8.936, 8.662], [8.169, 9.013, 11.338], [3.484, 2.541, 9.367], [5.884, 4.93, 5.161], [5.621, 4.195, 21.822], [5.624, 7.695, 21.816], [8.149, 0.702, 22.016], [7.988, 9.447, 18.354], [8.146, 7.7, 22.013], [4.365, 0.695, 23.4], [5.326, 0.677, 19.775], [9.614, 4.197, 23.411], [2.895, 7.692, 22.006], [6.754, 9.434, 20.107], [6.732, 7.645, 18.234], [0.374, 0.708, 21.818], [6.743, 4.147, 18.322], [1.519, 5.94, 20.17], [4.366, 4.193, 23.405], [2.799, 6.011, 18.584], [2.797, 9.401, 18.59], [5.655, 2.447, 23.779], [1.61, 4.335, 18.11], [0.37, 4.195, 21.828], [9.615, 7.698, 23.4], [8.008, 5.956, 18.351], [0.206, 4.154, 19.63], [3.215, 2.441, 23.834], [1.518, 9.445, 20.169], [9.524, 5.934, 19.776], [0.406, 9.45, 23.762], [4.426, 2.448, 16.327], [1.783, 9.446, 22.295], [0.373, 7.694, 21.818], [2.899, 0.698, 22.009], [3.216, 9.443, 23.82], [4.013, 7.715, 18.108], [0.184, 0.717, 19.625], [5.344, 4.243, 19.762], [6.721, 0.772, 18.356], [8.465, 5.953, 23.833], [9.618, 0.699, 23.403], [5.626, 0.705, 21.82], [1.779, 2.445, 22.308], [9.527, 9.427, 19.819], [5.654, 9.446, 23.767], [6.778, 2.462, 20.212], [7.031, 5.948, 22.305], [5.778, 0.819, 16.449], [8.146, 4.198, 22.025], [1.532, 7.708, 18.198], [3.216, 5.948, 23.831], [5.397, 7.695, 19.719], [7.033, 9.45, 22.303], [1.519, 2.465, 20.07], [9.208, 7.706, 17.938], [8.073, 2.418, 18.546], [9.523, 2.446, 19.963], [4.364, 7.692, 23.395], [1.778, 5.942, 22.307], [8.468, 9.449, 23.831], [0.078, 7.696, 19.642], [0.405, 5.95, 23.779], [7.031, 2.449, 22.31], [4.231, 4.629, 17.902], [1.64, 0.593, 18.136], [4.897, 10.388, 14.959], [4.27, 0.275, 17.884], [4.195, 5.974, 20.059], [7.205, 9.666, 16.428], [4.192, 9.441, 20.06], [9.224, 0.734, 18.105], [8.467, 2.448, 23.839], [5.654, 5.947, 23.772], [0.407, 2.445, 23.782], [2.895, 4.194, 22.022], [5.369, 8.038, 15.681], [2.752, 0.956, 15.006], [6.295, 7.536, 10.931], [4.289, 2.455, 19.654], [0.254, 9.266, 11.165], [7.451, 0.044, 13.327], [7.164, 2.424, 16.342], [7.548, 5.625, 16.314], [9.274, 4.088, 18.036], [2.88, 2.505, 18.096], [5.843, 4.128, 16.431], [8.877, 7.589, 15.397], [9.318, 3.824, 15.52], [6.759, 5.936, 20.131]]}, "structure_after_r2SCAN": {"cell_angstrom": [10.5, 10.5, 29.0], "elements": "Si Si O O O O O Si O O Si O O O Si O O O Si O O Si Si O O O O Si O O O O Si O Si O Si O Si O O O O O Si O Si Si Si O O Si Si O O O O O O Si O O O O O Si O Si Si O Si O O O O Hf O Hf Hf Hf O O O O O O Hf Hf Hf O O O Hf Hf Hf O O O O O Hf O O O O Hf Hf O O Hf O Hf O O O Hf Hf O O O Hf Hf O O Hf O Hf Hf O Hf O Hf O O O O O O O O O O O O Tl Tl Tl O O Tl O O O Lu Lu Tl Tl O", "tags": "00011101010000001100100100011011000111101101111110000000010110110001011022212212211211211212211211212222111122221212121212111122212211111111222211111111111111", "positions_angstrom": [[7.484, 8.54, 6.125], [7.099, 0.85, 6.114], [1.597, 6.34, 5.783], [4.785, 0.393, 11.443], [5.41, 4.335, 11.899], [6.598, 2.235, 11.562], [4.735, 9.194, 8.792], [1.784, 9.032, 11.512], [6.748, 2.186, 5.248], [9.215, 0.914, 11.04], [2.865, 2.581, 6.25], [6.34, 3.605, 7.358], [8.898, 7.745, 6.172], [1.711, 3.65, 5.814], [1.023, 4.974, 6.425], [5.766, 0.5, 7.014], [2.872, 5.174, 12.396], [8.078, 4.69, 11.911], [5.43, 6.338, 5.889], [4.28, 2.982, 5.61], [8.039, 3.116, 9.916], [6.027, 9.98, 8.264], [9.657, 0.68, 7.944], [10.258, 3.203, 11.287], [5.428, 6.012, 7.504], [2.886, 7.628, 7.74], [1.308, 4.886, 8.027], [3.836, 4.006, 11.755], [1.625, 6.266, 10.257], [9.919, 5.189, 6.233], [6.667, 0.202, 9.58], [0.197, 5.569, 12.378], [6.574, 5.019, 8.141], [10.076, 2.051, 8.738], [5.82, 3.424, 5.817], [2.65, 1.395, 10.199], [5.862, 1.237, 10.535], [3.457, 2.491, 12.415], [1.661, 6.146, 11.883], [6.456, 7.503, 5.459], [5.035, 2.14, 9.482], [9.782, 5.303, 9.939], [7.07, 8.876, 7.674], [1.912, 7.672, 12.42], [6.89, 3.865, 10.997], [6.396, 4.888, 9.734], [9.653, 4.709, 11.437], [3.292, 1.032, 11.647], [9.321, 9.834, 10.608], [3.097, 2.569, 7.85], [2.08, 8.963, 5.654], [1.762, 10.338, 6.484], [2.645, 7.499, 6.135], [8.332, 1.097, 7.134], [2.472, 10.2, 7.928], [7.482, 9.965, 5.314], [10.321, 6.966, 8.184], [2.664, 8.802, 10.18], [4.007, 6.961, 5.446], [0.561, 5.85, 9.113], [2.395, 10.347, 12.315], [2.395, 1.121, 5.73], [9.438, 9.946, 8.975], [3.332, 3.921, 10.198], [0.201, 0.15, 6.814], [9.241, 6.435, 7.062], [7.943, 5.784, 7.754], [9.393, 2.304, 10.219], [3.154, 8.936, 8.662], [8.172, 8.986, 11.294], [3.471, 2.54, 9.369], [5.884, 4.93, 5.161], [5.815, 4.43, 21.823], [5.818, 7.93, 21.817], [8.343, 0.936, 22.018], [8.207, 9.689, 18.38], [8.34, 7.934, 22.014], [4.559, 0.93, 23.401], [5.535, 0.9, 19.777], [9.808, 4.432, 23.413], [3.089, 7.927, 22.008], [6.951, 9.673, 20.108], [6.93, 7.892, 18.237], [0.568, 0.943, 21.819], [6.943, 4.366, 18.336], [1.713, 6.178, 20.167], [4.56, 4.428, 23.406], [3.001, 6.246, 18.59], [3.005, 9.632, 18.593], [5.849, 2.682, 23.78], [1.811, 4.574, 18.114], [0.564, 4.43, 21.83], [9.809, 7.933, 23.402], [8.206, 6.195, 18.372], [0.407, 4.398, 19.636], [3.409, 2.676, 23.835], [1.713, 9.683, 20.163], [9.719, 6.174, 19.788], [0.6, 9.684, 23.764], [4.624, 2.659, 16.353], [1.977, 9.68, 22.296], [0.566, 7.929, 21.819], [3.093, 0.933, 22.01], [3.41, 9.678, 23.822], [4.223, 7.944, 18.119], [0.401, 0.96, 19.627], [5.54, 4.471, 19.769], [6.945, 1.011, 18.363], [8.659, 6.188, 23.834], [9.812, 0.934, 23.404], [5.819, 0.94, 21.821], [1.973, 2.68, 22.309], [9.726, 9.666, 19.83], [5.848, 9.681, 23.768], [6.979, 2.692, 20.215], [7.225, 6.182, 22.306], [6.006, 1.062, 16.464], [8.34, 4.433, 22.026], [1.737, 7.943, 18.203], [3.41, 6.183, 23.832], [5.59, 7.93, 19.728], [7.227, 9.684, 22.305], [1.725, 2.706, 20.066], [9.415, 7.94, 17.949], [8.285, 2.656, 18.566], [9.727, 2.69, 19.97], [4.557, 7.927, 23.396], [1.972, 6.177, 22.308], [8.661, 9.683, 23.832], [0.283, 7.933, 19.646], [0.599, 6.185, 23.78], [7.225, 2.684, 22.311], [4.439, 4.871, 17.905], [1.87, 0.837, 18.142], [5.264, 10.653, 14.879], [4.513, 0.448, 17.86], [4.386, 6.203, 20.07], [7.456, 9.901, 16.433], [4.384, 9.677, 20.074], [9.448, 0.975, 18.117], [8.661, 2.682, 23.84], [5.848, 6.181, 23.773], [0.601, 2.68, 23.783], [3.089, 4.429, 22.024], [5.642, 8.212, 15.807], [3.048, 1.041, 15.016], [6.298, 7.566, 11.08], [4.502, 2.678, 19.625], [0.261, 9.289, 11.155], [7.534, 0.233, 13.459], [7.364, 2.662, 16.338], [7.727, 5.872, 16.337], [9.474, 4.336, 18.044], [3.073, 2.75, 18.094], [6.034, 4.367, 16.447], [9.062, 7.924, 15.429], [9.443, 4.144, 15.54], [6.952, 6.17, 20.121]]}, "run_times": ["melt and quench of 2 cells with the learned potential PET-MAD, 64 runs (158 atoms): 1,978 to 5,809 s each on 4 vCPUs (AMD EPYC, Intel Xeon).", "r²SCAN relaxation, 126 runs (158 atoms): 113 to 1,008 s each on 16 vCPUs (AMD EPYC, Intel Xeon).", "HSE06 single point, 3 runs (158 atoms): 393 to 486 s each on 16 vCPUs (AMD EPYC)."]}